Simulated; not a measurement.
{"formula": "TlMn2Se4", "space_group": "P2/m", "property": "plasma frequency and Fermi velocity", "method": {"name": "r²SCAN+rVV10", "program": "The DFT code and BoltzTraP2 26.3.1", "known_error": "In our tests on 28 metals, its plasma frequencies missed the measured ones by 13% in the median and were mostly too high, most of all in the magnets Fe and FeSn, at 1.7 and 2.6 times the measured."}, "notes": ["BoltzTraP2 interpolated the bands from 2353 irreducible k-points. The sums over the Fermi surface are at 300 K, without spin–orbit coupling. The plasma frequency is Drude's, unscreened. All electrons are taken to have one mean free path λ, which isn't calculated. Correlations that make electrons heavier are left out.", "These are the figures of the magnetic order that is given, and can change much with that order.", "The remaining notes are on the crystal's structure and ground state.", "Without a U, r²SCAN+rVV10 can turn an insulating sulfide or selenide with moments into a metal, as r²SCAN did GaV₄S₈ in our tests, though most such metals had no gap in HSE06 either.", "r²SCAN+rVV10 can give a metal moments that are too large, or that the real one lacks, and can choose the wrong order."], "values": {"plasma_frequency_eV": 2.26, "rms_fermi_velocity_1e5_m_per_s": 3.44, "resistivity_times_mean_free_path_1e-16_ohm_m2": 36.7, "lowest_plasma_frequency_eV": 1.84, "highest_plasma_frequency_eV": 2.6, "resistivity_times_mean_free_path_along_best_axis_1e-16_ohm_m2": 29.5, "resistivity_times_mean_free_path_along_worst_axis_1e-16_ohm_m2": 49.5, "spin_polarisation_of_current_percent": 100}, "structure": {"cell": {"a": 6.271, "b": 3.653, "c": 7.691, "beta": 90.49}, "sites": [["Tl", "1a", 0, 0, 0], ["Mn", "1c", 0, 0, 0.5], ["Mn", "1h", 0.5, 0.5, 0.5], ["Se", "2m", 0.3325, 0, 0.3182], ["Se", "2n", 0.1691, 0.5, 0.6855]], "relaxed_in": "r²SCAN+rVV10", "starting_structure": "a calculated one from the Alexandria database"}, "ground_state": {"method": "r²SCAN+rVV10", "program": "dft", "energy_above_hull_meV_per_atom": 29, "magnetic_order": "ferromagnetic"}, "notes_on_the_results": {"notes": ["The plasma frequency is 2.60 eV along b, 2.27 at 4° from the normal to the bc plane and 1.84 at 4° from c, with a root mean square of 2.26.", "The resistivity times λ is 29.5 × 10⁻¹⁶ Ω m² along b, 36.2 at 9° from the normal to the bc plane and 49.5 at 9° from c, with a harmonic mean of 36.7.", "The mean plasma frequency is 2.26 eV for the majority spin and 0.00 eV for the minority spin, which add in squares. In these sums the two spins have 0.42 and 0.00 states per eV and atom. With one relaxation time, the current's spin polarisation is 100%, in favour of the majority spin."]}, "run_times": {"this_property": ["r²SCAN+rVV10 single point with band energies, 10 runs (7 atoms, 512 k-points, spin-polarised): from 13 s (bands at 124 k-points) to 63 s (bands at 784 k-points) on 16 vCPUs, summing to 6.2 min.", "BoltzTraP2, band interpolation and Boltzmann transport, 4 runs (7 atoms, 11 bands): from 3 s (124 irreducible k-points) to 29 s (2,353 irreducible k-points) on 4 vCPUs (AMD EPYC), summing to 44 s.", "Together these used 1.7 vCPU-hours."]}}